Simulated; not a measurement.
{"formula": "Bi2WO4(TeO3)2", "space_group": "C2/c", "property": "refractive index and optical absorption", "method": {"name": "r²SCAN+rVV10 by independent particles, moved to HSE06's gap, without excitons, local fields, phonons or spin–orbit coupling", "program": "dft", "known_error": "In our tests on 54 crystals with direct gaps over 1.2 eV, it missed the refractive index measured below the gap by 3% on average, while Abbe numbers were about a quarter too high, and absorption near the edge was often only half the measured."}, "notes": ["Local fields would lower the index and the absorption most for light polarised perpendicular to its layers. In our tests on four layered semiconductors, that index less the one within the layers was 0.2 to 0.6 too high, so a large birefringence may be half the real one, and a small one many times too small or of the wrong sign. If p, d or f levels of Bi, W and Te form a band edge, spin–orbit coupling mixes them, which can shrink the spread between polarisations.", "The onsets share the error of HSE06's gap. In our tests on 25 oxides of early transition metals to which it gave 2 to 4 eV, HSE06 missed the measured gap, mostly an edge of absorption, by 0.4 eV on average, and was usually too wide.", "Coordinates of k are in the reciprocal axes of the conventional cell.", "The remaining notes are on the crystal's structure and ground state.", "Without spin–orbit coupling, a wide gap in r²SCAN+rVV10 of an oxide of Bi is typically within about 10% of the measured edge of absorption.", "With spin–orbit coupling a gap in r²SCAN+rVV10 is usually too narrow, so it needn't be nearer the real one than the gap without."], "caution": "Some of these results are doubtful; see the notes after them.", "structure": {"cell": {"a": 12.478, "b": 5.584, "c": 12.224, "beta": 91.19}, "sites": [["Bi", "8f", 0.0921, 0.2443, 0.0463], ["W", "4e", 0, 0.8142, 0.25], ["Te", "8f", 0.1928, 0.2682, 0.3581], ["O", "8f", 0.0021, 0.0961, 0.8998], ["O", "8f", 0.0761, 0.3942, 0.4383], ["O", "8f", 0.1101, 0.3849, 0.7409], ["O", "8f", 0.1156, 0.1096, 0.2453], ["O", "8f", 0.2186, -0.0024, 0.4499]], "relaxed_in": "r²SCAN+rVV10", "starting_structure": "a calculated one from the Materials Project"}, "values": {"refractive_index_at_long_wavelengths": 2.29, "electronic_permittivity": 5.23, "refractive_index_at_589_nm": 2.37, "refractive_index_at_589_nm_by_polarisation": {"along b": 2.34, "nearly perpendicular to the bc plane": 2.37, "at 5° from c": 2.41}, "birefringence_at_long_wavelengths": 0.059, "birefringence_at_589_nm": 0.067, "abbe_number": 20, "onset_of_direct_absorption_at_1_per_μm_eV": 4.03, "onset_above_band_gap_eV": 0.11, "onset_of_direct_absorption_at_10_per_μm_eV": 4.28, "direct_absorption_at_589_nm_per_μm": 0, "efficiency_of_an_ideal_solar_cell_0.5_μm_thick_by_direct_absorption_percent": 0.0}, "ground_state": {"method": "r²SCAN+rVV10", "program": "dft", "energy_above_hull_meV_per_atom": 0, "magnetic_order": "none"}, "notes_on_the_results": {"notes": ["Every transition is moved up by 0.77 eV, which makes the least direct gap 4.03 eV, as in HSE06. The band gap in HSE06 is 3.92 eV, and without phonons nothing is absorbed between the two.", "The transition across r²SCAN+rVV10's least direct gap, at the zone-boundary point k = (0.5, 0.5, 0), is allowed: its Kane energy 2|p|²/m is 1.29 eV, as a mean over polarisations.", "Some polarisation reaches 1 per μm at 4.03 eV, and at 4.14 eV all of them do, a spread of 0.11 eV. The first polarisation lies along b and the last nearly perpendicular to the bc plane, 90° apart.", "Up to 11 eV, the mean ε₂, smoothed, has a peak of 7.3 at 7.1 eV.", "Spin–orbit coupling, which is left out, narrows the least direct gap by 0.30 eV, and may move the onsets by as much.", "The remaining notes are on the crystal's structure and ground state.", "The ground state's band edges weren't searched for again with spin–orbit coupling, so its gap with that may be too wide."]}, "run_times": {"this_property": ["HSE06 single point with band energies (30 atoms, 24 k-points, bands at 1 k-point): 44 s on 16 vCPUs (AMD EPYC).", "r²SCAN+rVV10 single point with independent-particle optics, 2 runs (30 atoms, 50 k-points): 25 s (1 k-point for the optics, 58 empty bands) and 6.1 min (101 empty bands) on 16 vCPUs (AMD EPYC).", "Together these used 1.9 vCPU-hours."]}}